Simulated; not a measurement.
{"formula": "Ca2(O2)Cl3", "space_group": "C2/m", "property": "electric field gradients and quadrupole couplings", "method": {"name": "r²SCAN", "program": "dft", "known_error": "In our tests on 74 crystals, none a known magnet or with a U, 83 quadrupole couplings lay typically 10% from the measured ones, but small ones can be far off, and in four salts with nearly degenerate d orbitals Fe's Mössbauer splittings were mostly 1.6 to 3 times too large."}, "notes": ["The gradients are for atoms at rest. Vzz is the tensor's principal value of largest size. A coupling is the size of eQVzz/h, for the isotope's tabulated quadrupole moment Q (Stone, IAEA, INDC(NDS)-0833, 2021). A site's number counts its element's sites in the structure's order.", "The gradients are those of the magnetic state, whose order, uneven filling of the orbitals or slight distortion can give a site a gradient or an asymmetry that the structure's symmetry forbids. Where it makes a site's atoms differ, the largest is given. An NQR line leaves out the hyperfine field of that order, which would split it.", "The remaining notes are on the crystal's structure and ground state.", "Where the moments lie on non-metals, the gap in r²SCAN can be far narrower than a hybrid functional's.", "r²SCAN can choose the wrong magnetic order, or give one to a crystal that really has none."], "caution": "Some of these results are doubtful; see the notes after them.", "values": {"sites": {"Ca": {"Vzz_1e21_V_per_m2": 2.87, "asymmetry": 0.5, "isotope": "43Ca", "quadrupole_coupling_size_MHz": 2.83, "highest_NQR_line_MHz": 0.591}, "O": {"Vzz_1e21_V_per_m2": 22.0, "asymmetry": 0.99, "isotope": "17O", "quadrupole_coupling_size_MHz": 13.6, "highest_NQR_line_MHz": 3.61}, "Cl1": {"Vzz_1e21_V_per_m2": -7.78, "asymmetry": 0.35, "Vzz_axis": "at 89° to its shortest bond (to Ca)", "isotope": "35Cl", "quadrupole_coupling_size_MHz": 15.4, "highest_NQR_line_MHz": 7.84}, "Cl2": {"Vzz_1e21_V_per_m2": -1.26, "asymmetry": 0.33, "Vzz_axis": "at 68° to its shortest bond (to Ca)", "isotope": "35Cl", "quadrupole_coupling_size_MHz": 2.49, "highest_NQR_line_MHz": 1.27}}}, "structure": {"cell": {"a": 12.357, "b": 4.091, "c": 6.174, "beta": 98.79}, "sites": [["Ca", "4i", 0.3793, 0, 0.6913], ["O", "4g", 0, 0.3364, 0], ["Cl", "2c", 0, 0, 0.5], ["Cl", "4i", 0.2613, 0, 0.2611]], "relaxed_in": "r²SCAN", "starting_structure": "a calculated one from the Alexandria database"}, "ground_state": {"method": "r²SCAN", "program": "dft", "energy_above_hull_meV_per_atom": 71, "magnetic_order": "antiferromagnetic"}, "notes_on_the_results": {"notes": ["By Löwdin's projections, Cl1's p orbital along the axis of Vzz holds 1.92 electrons, and the two across it 1.82 each on average; Cl2's p orbital along the axis of Vzz holds 1.87 electrons, and the two across it 1.84 each on average. These counts move charge from anions to cations, so they compare only between sites with like neighbours, and to about 0.03 electron. In our tests an imbalance of under 0.2 electron followed the gradient poorly.", "Where the asymmetry is near 1, Vzz's sign and axis say little."]}, "run_times": {"this_property": ["r²SCAN single point with electric field gradients (14 atoms, 144 k-points, spin-polarised): 21 s on 16 vCPUs (Intel Xeon).", "r²SCAN single point (14 atoms, 144 k-points, spin-polarised): 20 s on 16 vCPUs (Intel Xeon).", "Together these used 11 vCPU-minutes."]}}